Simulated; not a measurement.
{"fragment": "N(CH3)2", "formula": "C2H6N", "covered_by": "C*, 9 in the cell, or 5.9 a nm²", "face": "NbSi₂(10-12)", "about": "Part of a network of reactions for the thermal atomic layer deposition of NbSi2 on itself. The slab was cut from the crystal at rev-vdW-DF2's lattice (a = 4.810, c = 6.607 Å), and is 7.6 Å thick, with its lowest 52% of atoms held and Si outermost. In rev-vdW-DF2 it had the lowest surface energy, by only 1 to 3%, of 24 endings of 6 low-index faces that aren't polar, each in its smallest cell, at chemical potentials midway between those of the film's equilibria with its two neighbouring solids. In rev-vdW-DF2's tests of this slab with Cl, CO and an adatom, a finer k-mesh than the energies' moved an energy of adsorption by up to 0.006 eV (0.5%), a wider cell (where the site was the same) by 0.01 eV (1.0%), and more held layers by 0.03 eV (2.5%), where the percentages are of those energies' mean size.", "method": "Plane-wave PAW DFT in our DFT code. rev-vdW-DF2 made the structures and vibrations, from starts that learned potentials proposed, and r²SCAN+rVV10, optB88-vdW and RPBE are single points on those structures. optB88-vdW is close kin to rev-vdW-DF2, so their agreement shows little. RPBE has no dispersion, so it binds large fragments too weakly, to the slab and to each other. A star marks what is adsorbed. Energies are electronic, with no zero-point energy unless they say so. PET-MAD ran with D3 dispersion. The slab is Nb27Si60, with its lowest 45 atoms held, in a cell of 1.53 nm² by 25 Å, with a dipole correction. Its k-mesh is 2×2 shifted for structures and 3×3 shifted for energies, which are extrapolated from a Gaussian smearing of 0.2 eV. Each energy had a search for lower electronic states. rev-vdW-DF2's also tested for a magnet, and the other methods have spin only where it found one. In a bond or a structure the slab's atoms are marked (s) and the layer's (l), and z is from the slab's highest atom under the layer alone. Atoms count as bonded within 1.22 times the sum of their covalent radii plus 0.1 Å, and hollows of different stacking aren't told apart. Wavenumbers are with the slab held still, so by the reduced mass the stretch of a bond to one of its atoms is too low, by up to about half where that atom is much the lighter. The layer is held still too, so the stretch of a heavy atom's bond to one of its light atoms can be several times too low. The layer's copies are spectators, and whatever the equation names is added to them. Every structure has that same count, which stay whole on the slab but are arranged anew, and its energy is taken against the layer alone, as its own search arranged it, which needn't be the lowest way. What is added can squeeze the spectators into the rest of a small cell, which can cost more than on a wide face at this coverage. Only a metal atom that is added, bare or in a complex, may bond to spectators, and not if one of its ligands is their like. Any other bond to one counts as another species, and so as another step. Whether such a layer would form, or last at a process's temperature, isn't tested here.", "the_layer_alone_in_rev-vdW-DF2": {"copies_by_their_bonds": {"C to 1 Nb and 3 Si": 3, "C to 2 Nb and 3 Si": 3, "C to 2 Nb and 1 Si": 3}, "copies_under_a_slab_atom": 3, "it_rebuilds_the_face": "It moves atoms of the slab by up to about 1.2 Å."}, "known_errors": ["Against 9 binding energies of H, O and small molecules on Ru, Rh and Ir, derived from measurements, the mean absolute error was 0.33 eV (29% of the mean size) in rev-vdW-DF2, 0.49 (43%) in r²SCAN+rVV10, 0.33 (29%) in optB88-vdW and 0.29 (25%) in RPBE. In rev-vdW-DF2, all of them were too strong. RPBE's error is mostly that of NH₃ and two alkanes, which it binds too weakly or not at all. In rev-vdW-DF2, 7 differences between them of over 0.2 eV (0.61 on average) were 25% off, and 100% had the right sign. So rev-vdW-DF2 missed our pass mark (0.2 eV and 25%, with differences under 50% off and 85% right in sign). Trends between faces are barely tested. No measured case had a halogen, a precursor or a large ligand, or was on Mo or a compound.", "That check is of clean faces. Among spectators only two values were checked, water's binding among O on Ru and CO's barrier to burning among O on Rh (with 0.44 of a layer, against the measured 0.5), and the mean absolute error was 0.18 eV (20% of the mean size) in rev-vdW-DF2, 0.33 (37%) in r²SCAN+rVV10, 0.18 (21%) in optB88-vdW and 0.27 (30%) in RPBE. These are too few for a pass.", "A lower arrangement may exist. A fragment that is no step's reactant has seldom had such a start.", "Of 161 random states and tops on covered faces, a search twice as long from another seed found one lower by over 0.1 eV for 29 (18%), by 1.12 eV at most, and only a higher one for 25. It found one for 1 of the 2 that had none.", "In 14 random cases with no spin in the narrower cells, VASP's r²SCAN+rVV10 gave the saddles' heights over their two ends within 0.008 eV of this program's on average (1.0% of their mean size), and 0.04 eV at worst."], "search": "The learned potential PET-MAD relaxed 118 starts, and then 96 changes to the lowest. Some were set aside, as two spectators came within bonding distance (24 starts); it bonded to a spectator (3 starts); it broke up (2 starts); one of the slab's atoms left its site (2 starts). Another learned potential relaxed the lowest again. DFT relaxed 3 of the proposed structures.", "reaction": "2 CH4(g) + NH3(g) → N(CH3)2* + 2.5 H2(g)", "its_energy_eV": {"covered": {"rev-vdW-DF2": 1.23, "r²SCAN+rVV10": 1.44, "optB88-vdW": 1.13, "RPBE": 2.18, "range": "1.05 eV, 70% of their mean size (0.31 eV without RPBE)", "signs": "agree"}, "clean": {"rev-vdW-DF2": 0.54, "r²SCAN+rVV10": 0.69, "optB88-vdW": 0.5, "RPBE": 1.75}}, "rise_from_the_clean_face_eV": {"rev-vdW-DF2": 0.68, "r²SCAN+rVV10": 0.75, "optB88-vdW": 0.63, "RPBE": 0.43, "range": "0.32 eV, 51% of their mean size (0.12 eV without RPBE)", "signs": "agree"}, "in_rev-vdW-DF2": {"bonded": "N to 1 Si", "bonded_on_the_clean_face": "N to 1 Nb and 1 Si", "bonds_to_the_slab_Å": {"N5–Si(s)": [1.74]}, "own_bonds_Å": {"C1–H2": 1.1, "C1–H3": 1.11, "C1–H4": 1.1, "C1–N5": 1.46, "N5–C6": 1.45, "C6–H7": 1.11, "C6–H8": 1.1, "C6–H9": 1.1}, "bader_charge_e": -0.7, "bader_charges_e": {"C1": 0.34, "H2": 0.01, "H3": -0.0, "H4": 0.0, "N5": -1.41, "C6": 0.34, "H7": 0.01, "H8": 0.0, "H9": 0.01}, "work_function_eV": {"the_layer_alone": 4.75, "with_it": 4.42}, "to_the_nearest_spectators_Å": ["H9–C(l) 2.92", "H2–C(l) 3.31", "N5–C(l) 4.23"], "structure_Å": "C1 0.00 0.00 2.21; H2 -0.78 -0.45 1.57; H3 -0.40 0.94 2.64; H4 0.22 -0.69 3.04; N5 1.21 0.26 1.43; C6 2.28 0.81 2.23; H7 1.99 1.79 2.66; H8 2.53 0.13 3.07; H9 3.19 0.97 1.63; Si(s) 1.25 0.03 -0.29; C(l) 3.81 3.06 -0.30; C(l) -2.98 -0.22 -0.88; C(l) 0.53 3.79 -0.80"}, "doubts": ["Some of these results are doubtful; see the notes after them."], "notes_on_the_results": {"doubts": ["N(CH3)2*, with the layer, moves an atom of the slab by about 1.54 Å, so it doesn't simply lie on the face as that was cut.", "The layer itself may not last. In rev-vdW-DF2 a structure of it in which one of the slab's atoms left its site lay 0.12 eV lower, and was set aside."]}, "run_times": ["a search for a fragment's layers with the learned potential PET-MAD (105 atoms): 4,104 s on 16 vCPUs (AMD EPYC).", "anneals by molecular dynamics, and relaxations with a learned potential, and not DFT (96 atoms): 135 s on one shared H100.", "relaxations with a learned potential, and not DFT, 2 runs (96 to 105 atoms): 1 s each on one shared H100.", "rev-vdW-DF2 relaxation of a slab in our DFT code, 8 runs (96 to 105 atoms): 118 to 444 s each on 16 vCPUs (AMD EPYC, Intel Xeon).", "rev-vdW-DF2 single point on a slab in our DFT code, with a search for lower electronic states, 6 runs (96 to 105 atoms): 38 to 477 s each on 16 vCPUs (AMD EPYC, Intel Xeon).", "a search for a fragment's poses with the learned potential PET-MAD (96 atoms): 576 s on 16 vCPUs (AMD EPYC).", "a search for a fragment's poses among spectators with the learned potential PET-MAD (105 atoms): 982 s on 16 vCPUs (Intel Xeon).", "r²SCAN+rVV10 single point on a slab in our DFT code, with a search for lower electronic states, 3 runs (96 to 105 atoms): 140 to 293 s each on 16 vCPUs (AMD EPYC, Intel Xeon).", "optB88-vdW single point on a slab in our DFT code, with a search for lower electronic states, 3 runs (96 to 105 atoms): 52 to 137 s each on 16 vCPUs (AMD EPYC, Intel Xeon).", "RPBE single point on a slab in our DFT code, with a search for lower electronic states, 3 runs (96 to 105 atoms): 51 to 122 s each on 16 vCPUs (AMD EPYC, Intel Xeon).", "rev-vdW-DF2 force constants of an adsorbate by finite differences in our DFT code, 2 runs (105 atoms): 810 to 1,077 s each on 16 vCPUs (Intel Xeon)."]}